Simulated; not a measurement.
{"formula": "MgZn7Se8", "space_group": "F-43m", "property": "point defect", "of": {"defect": "Se on Zn's site", "site": ["Zn", "4b", 0.5, 0.5, 0.5]}, "method": {"name": "HSE06 supercell at one k-point, with the atoms relaxed from where r²SCAN left them after a search in PBEsol, and corrected for its size, with r²SCAN's changes of energy in a larger supercell of 128 atoms", "program": "VASP 6.6.1, with our DFT code for the band gap and the permittivities, and pydefect 0.10.1 for the correction", "known_error": "This sort of defect wasn't checked systematically, but donors' levels deeper than 0.1 eV were 0.3 eV from measured ones on average, and anion vacancies' 0.5 eV; those tests had no larger supercell and no relaxation in the hybrid."}, "notes": ["Only the nearest neighbours are listed, so longer bonds may be left out. An element's sites are numbered in the order in which the structure lists them.", "The remaining notes are on the crystal's structure and ground state.", "The gap in r²SCAN is typically 20 to 30% too narrow, by our tests."], "caution": "Some of these results are doubtful; see the notes after them.", "structure": {"cell": {"a": 11.402}, "sites": [["Mg", "4a", 0, 0, 0], ["Zn", "4b", 0.5, 0.5, 0.5], ["Zn", "24g", 0, 0.25, 0.25], ["Se", "16e", 0.128, 0.128, 0.128], ["Se", "16e", 0.6251, 0.6251, 0.6251]], "relaxed_in": "r²SCAN", "starting_structure": "an ordered model of a disordered alloy, made by putting other elements into a structure from the Materials Project or the Crystallography Open Database and relaxing it with the learned potential PET-OMat"}, "values": {"host_band_gap_eV": 2.49, "stable_charges": [2, 1, 0, -1, -2], "transition_levels": [{"charges": "+2/+1", "above_valence_band_eV": 0.23, "below_conduction_band_eV": 2.26}, {"charges": "+1/0", "above_valence_band_eV": 0.63, "below_conduction_band_eV": 1.86}, {"charges": "0/-1", "above_valence_band_eV": 2.05, "below_conduction_band_eV": 0.44}, {"charges": "-1/-2", "above_valence_band_eV": 2.08, "below_conduction_band_eV": 0.41}], "capture_of_a_carrier": {"charge_before": 1, "captures": "electron", "zero_phonon_line_eV": 1.86, "relaxation_energy_eV": 0.49, "mean_phonon_energy_meV": 23, "huang_rhys_factor": 21.7, "classical_barrier_to_nonradiative_capture_eV": 0.96, "emission_peak_if_radiative_eV": 1.37, "emission_width_at_300_K_eV": 0.39}}, "ground_state": {"method": "r²SCAN", "program": "our DFT code", "energy_above_hull_meV_per_atom": 9, "magnetic_order": "none"}, "notes_on_the_results": {"notes": ["Charges from +4 to −2 were calculated, in a supercell of 64 atoms whose images lie 11.4 Å apart. There, at one mean-value k-point, away from Γ, VASP relaxed 47 defect structures with PBEsol, and then, with r²SCAN, the best at each charge that the defect held. A relaxation stops, often at its first step in the second functional, once it is predicted to gain under 4 meV more in the first or 8 meV in the second, and that gain is counted. One that runs out of steps may have up to 50 meV left. The size correction (after Kumagai and Oba) uses a static permittivity of 9.1. Each of two sites of Zn had its own search through the charges. The numbers here are for the site Zn1, on which the defect costs least in r²SCAN, to within 0.05 eV, at a charge of 0.", "VASP then relaxed the perfect cell and five of the defect's structures in HSE06, on the same lattice. The perfect cell's atoms hardly moved. The valence-band top is the perfect cell's highest level, moved by r²SCAN's step from its k-point to the true top, and the gap of 2.5 eV is HSE06's by our DFT code.", "With r²SCAN, VASP also relaxed the states that are stable or nearly so in a larger supercell, of 128 atoms whose images lie 16.1 Å apart, and corrected them likewise. That changed their energies by +0.12 eV at +2, +0.11 eV at +1, +0.07 eV at 0, +0.18 eV at −1 and +0.25 eV at −2. HSE06 wasn't run in that cell, and its energies at those charges are given the same changes. A still larger cell might move a level by up to as much again, either way.", "As the Fermi level rises through the gap, the defect's charge goes from +2 to +1, then 0, then −1, then −2. (+2/+1) lies 0.23 eV above the valence-band top and 2.26 eV below the conduction-band bottom. (+1/0) lies 0.63 eV above the valence-band top and 1.86 eV below the conduction-band bottom. (0/−1) lies 2.05 eV above the valence-band top and 0.44 eV below the conduction-band bottom. (−1/−2) lies 2.08 eV above the valence-band top and 0.41 eV below the conduction-band bottom.", "Counting from the valence-band top, the study from r²SCAN's energies, in the same gap, has (+2/+1) at 0.27 eV; (+1/0) at 0.70 eV; (0/−1) at 1.95 eV; (−1/−2) at 2.02 eV.", "At a charge of +2, it has 4 Se at 2.47 to 2.61 Å, where Zn had 4 Se at 2.47 Å. At a charge of +1, with one unpaired electron and 87% of the atoms' spin on two Se, it has 4 Se at 2.55 to 3.04 Å, where Zn had 4 Se at 2.47 Å, and lies 0.5 Å off the site. At a charge of 0, it has 3 Se at 2.54 Å, where Zn had 4 Se at 2.47 Å (of which 1 Se is now 3.36 Å away), and lies 0.8 Å off the site. At a charge of −1, with one unpaired electron and 62% of the atoms' spin on one Se, it has 3 Se at 2.50 to 3.01 Å, where Zn had 4 Se at 2.47 Å (of which 1 Se is now 3.38 Å away), and lies 1.1 Å off the site. At a charge of −2, it has 2 Se at 2.46 to 2.81 Å and 2 Zn at 2.56 Å, where Zn had 4 Se at 2.47 Å (of which 2 Se are now 3.50 Å away), and lies 1.6 Å off the site, and one Se atom has moved 1.2 Å away from the defect's site.", "The defect's own relaxation in HSE06 gained 0.05 eV at +2, 0.02 eV at +1, 0.02 eV at 0, 0.03 eV at −1 and 0.04 eV at −2.", "At a charge of +1 the defect can capture an electron from the conduction-band bottom, which frees 1.86 eV. The atoms then move, by 3.4 amu^½ Å in mass-weighted distance, and give 0.49 eV to phonons, so the emission peaks at 1.37 eV. Of that relaxation, 0.08 eV is the correction for the cell's size, mostly for the ions' polarisation beyond it. The motion and its forces are only those within the cell. By the forces that set off that motion, the phonons' mean energy is 23 meV, and so the Huang–Rhys factor is 22. That makes the band 0.25 eV wide at half its height in the cold, and 0.39 eV at 300 K. The two states' parabolas cross 0.96 eV up, which is the classical barrier to capture without light. Any error in HSE06's gap passes into these energies. Stiff modes rule the phonons' mean energy, so the Huang–Rhys factor is a lower bound. In our one test, HSE06 put the emission of C in GaN 0.6 eV too low.", "That near the valence-band top, and at so high a charge, (+2/+1) may not lie in the gap at all, given the error of the correction for the cell's size.", "The levels on the other site are only for information, and are from r²SCAN's energies in the first supercell, counted from HSE06's valence-band top. On Zn2 it costs 0.06 eV more in mid-gap, and has (+2/+1) at 0.30 eV; (+1/0) at 0.68 eV; (0/−1) at 1.67 eV; (−1/−2) at 2.10 eV.", "The charge −1 is stable by only 0.02 eV, which is within this method's error, so it may not be stable at all. HSE06 often makes so wide a gap too narrow, by a few tenths of an eV or, in the widest, by over 2 eV, so levels may lie further from one edge or both than is given, and one just inside the true gap may be missed."]}, "run_times": {"this_property": ["Our DFT code, r²SCAN single point (16 atoms, 3×3×3 k-mesh): 11 s on 4 vCPUs (AMD EPYC).", "Our DFT code, HSE06 single point with band energies (16 atoms, 3×3×3 k-mesh, bands at 1 k-point): 47 s on 16 vCPUs (AMD EPYC).", "Our DFT code, r²SCAN single point with band energies (16 atoms, 4×4×4 k-mesh, bands at 4 k-points): 15 s on 4 vCPUs (AMD EPYC).", "Our DFT code, r²SCAN DFPT Γ-point phonons, permittivity and Born charges with their ground state (16 atoms, 4×4×4 k-mesh, further k-points of its own for the field's response): 81 s on 16 vCPUs (AMD EPYC).", "pydefect, finite-size charge corrections, 53 runs: 2 to 3 s each on 4 vCPUs, summing to 2.2 min.", "Its runs, timed or not, include those on the perfect crystal, and the semilocal search for the defect's structures."]}}